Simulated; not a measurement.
{"formula": "CdPu4O12", "space_group": "C2/m", "property": "relaxed structure and formation energy", "method": {"name": "r²SCAN+U (U = 1 eV on Pu)", "program": "dft", "known_error": "On 18 oxides and halides of Np and Pu in our tests, each left out of the fit of its elements' energies, it missed measured formation enthalpies by 0.04 eV per atom on average, but, partly against estimated enthalpies, it put some halides 0.05 to 0.27 too low."}, "notes": ["A learned potential took the relaxation's first steps, and DFT finished it. No distortion of lower symmetry was looked for, except any that an order of spins or orbitals brings, so the crystal may be unstable against one.", "The values with spin–orbit coupling rest on a further run, with no atom moved and the spins started along c. All the others leave it out.", "The hull is built from a list of measured and predicted phases of these elements, in the same method. Most of those were relaxed by a learned potential and then loosely by DFT, which in a few left the potential's cell as it was.", "The energies of the metals with a U, and of O₂, F₂ and Cl₂, each have a shift that is fitted to measured formation enthalpies.", "The density takes Pu's mass number as 244.", "A label such as Pu1 counts that element's sites, in the structure's order.", "The formation energy is relative to hcp Cd, Pu's fitted energy and O₂'s fitted energy.", "Our list of phases has no other structure of this formula, so none was compared.", "The moments on plutonium are the spins alone, without the orbital moment, which opposes the spin and is usually as large or larger. The real moments on plutonium, and their order, may be quite different, or they may vanish.", "Plutonium has no stable isotope, so this crystal is radioactive.", "The formation energy isn't corrected for spin–orbit coupling.", "In our tests on NpO₂ and PuO₂, the gap in r²SCAN+U was 0.9 to 1.4 eV too narrow (against the measured gaps in McCleskey et al., J. Appl. Phys. 113, 013515, 2013).", "r²SCAN+U can choose the wrong magnetic order, or give one to a crystal that really has none.", "With a U, an order of the f orbitals can distort a crystal far more than it really does."], "caution": "Some of these results are doubtful; see the notes after them.", "structure": {"cell": {"a": 11.417, "b": 8.254, "c": 8.174, "beta": 133.85}, "sites": [["Cd", "2a", 0, 0, 0], ["Pu", "4e", 0.25, 0.25, 0], ["Pu", "4f", 0.25, 0.25, 0.5], ["O", "4i", 0.1795, 0, 0.9818], ["O", "4i", 0.1927, 0, 0.3927], ["O", "8j", 0.0368, 0.2925, 0.3322], ["O", "8j", 0.2062, 0.292, 0.183]], "relaxed_in": "r²SCAN+U (U = 1 eV on Pu)", "before_relaxation": {"source": "a calculated one from the Alexandria database", "space_group": "Immm", "cell": {"a": 8.125, "b": 8.172, "c": 8.265}, "sites": [["Cd", "2a", 0, 0, 0], ["Pu", "8k", 0.25, 0.25, 0.25], ["O", "8l", 0, 0.278, 0.2872], ["O", "8m", 0.2219, 0, 0.287], ["O", "8n", 0.1955, 0.2018, 0]]}}, "values": {"formation_energy_eV_per_atom": -2.54, "energy_above_hull_meV_per_atom": 167, "band_gap_eV": 0.69, "gap_is_direct": false, "least_direct_gap_eV": 0.74, "density_g_per_cm3": 7.66, "volume_Å3_per_atom": 16.34, "magnetic_order": "ferromagnetic", "kind_of_order_is_decided_in_this_method": true, "net_moment_μB_per_formula_unit": 10.0, "band_gap_with_spin_orbit_eV": 0.62, "dimensions_of_bonding": 3, "is_polar": false, "nearest_neighbours_Å": {"Pu–O": 1.82, "Cd–O": 2.15}, "neighbours": {"Cd": "8 O (2 at 2.15, 2 at 2.32 and 4 at 2.95 Å) [distorted CdO₈ cube; 4 more O at 3.43 Å]", "Pu1": "6 O (2 at 1.91, 2 at 2.18 and 2 at 2.43 Å, the nearest two 180° apart) [PuO₆ octahedron, uneven bonds, angles 85 to 95°]", "Pu2": "6 O (2 at 1.82, 2 at 2.16 and 2 at 2.30 Å, the nearest two 180° apart) [PuO₆ octahedron, uneven bonds, angles 85 to 95°]", "O1 and O2": "1 Cd at 2.15 to 2.32 Å and 2 Pu at 2.16 to 2.18 Å", "O3": "2 Pu at 1.82 and 2.43 Å (152° apart)", "O4": "2 Pu at 1.91 and 2.30 Å (152° apart) and 1 Cd at 2.95 Å"}, "shortest_distances_of_other_pairs_Å": {"Cd–Pu": 3.52}, "lowest_mixture_of_other_formulas": [{"formula": "PuO2", "space_group": "Fm-3m", "share_of_atoms": 0.706, "formation_energy_eV_per_atom": -3.613, "structure_is_from": "the Materials Project"}, {"formula": "O2", "share_of_atoms": 0.176}, {"formula": "CdO", "space_group": "Fm-3m", "share_of_atoms": 0.118, "formation_energy_eV_per_atom": -1.331, "structure_is_from": "the Materials Project"}], "energy_above_that_mixture_meV_per_atom": 167}, "notes_on_the_results": {"notes": ["The crystal's relaxation began in space group Immm with 17 atoms in the primitive cell, and didn't keep that symmetry.", "Through its 8 O, Cd shares edges with 8 Pu. Through its 6 O, each Pu shares edges with 2 Cd, and corners with 6 Pu (Pu–O–Pu 142 to 152°).", "Occupations of the f shells' natural orbitals, out of 1 for each spin, with U = 1 eV on Pu: Pu2, majority 0.99, 0.97, 0.62, 0.37, 0.32, 0.21, 0.12 and minority 0.50, 0.24, 0.22, 0.13, 0.11, 0.06, 0.00; Pu1, majority 0.99, 0.98 × 2, 0.56, 0.28, 0.22, 0.10 and minority 0.32, 0.18, 0.15, 0.08, 0.05, 0.03, 0.00. These 5f orbitals are found without spin–orbit coupling, which would mix them, so the real states are combinations of them.", "The electrons with a U may settle in several states, and this is the lowest that a search found in this cell. The orbitals with a U have less symmetry than the starting structure, and the atoms were free to follow.", "The band gap is indirect, from the zone-boundary point k = (1, 0, −0.5) to Γ. Both edges of the gap belong to the majority spin. The least direct gap within one spin lies at the zone-boundary point k = (0, 1, 0). Here k is in the reciprocal axes of the conventional cell."]}, "run_times": {"relaxation_and_ground_state": ["The learned potential PET-OMat, first guess at the structure, which DFT may not use (17 atoms): 9 s on 4 vCPUs (Intel Xeon).", "r²SCAN+U single point, 13 runs (17 atoms): from 41 s (45 k-points, light settings) to 11 min (45 k-points, spin-polarised, light settings) on 4 vCPUs (Intel Xeon), summing to 47 min.", "r²SCAN+U single point, 23 runs (spin-polarised): from 96 s (17 atoms, 32 k-points) to 29 min (34 atoms, 96 k-points) on 16 vCPUs (Intel Xeon), summing to 3.1 h.", "r²SCAN+U single point (68 atoms, 48 k-points, spin-polarised): 63 min on 32 vCPUs (Intel Xeon).", "r²SCAN+U search for the lowest filling of the orbitals, 3 runs (17 atoms, 2×2×2 k-mesh, spin-polarised, light settings): 3.2 to 7.0 min each on 4 vCPUs (Intel Xeon), summing to 15 min.", "r²SCAN+U relaxation, with its SCF unconverged, 3 runs (spin-polarised): from 2.5 min (34 atoms, 36 k-points) to 9.8 min (17 atoms, 4×4×4 k-mesh, 9 steps) on 16 vCPUs (Intel Xeon), summing to 21 min.", "r²SCAN+U relaxation, 2 runs (17 atoms, 4×4×4 k-mesh, spin-polarised): 2.1 min (3 steps) and 29 min (18 steps) on 16 vCPUs (Intel Xeon).", "r²SCAN+U relaxation, 2 runs (34 atoms, spin-polarised, 6 steps): 17 min (36 k-points) and 31 min (96 k-points) on 32 vCPUs (Intel Xeon).", "r²SCAN+U single point, with its SCF unconverged (68 atoms, 48 k-points, spin-polarised): 49 min on 16 vCPUs (Intel Xeon).", "r²SCAN+U single point with band energies, 4 runs (17 atoms, spin-polarised): from 47 s (45 k-points, bands at 14 k-points) to 3.0 min (192 k-points, bands at 56 k-points) on 16 vCPUs (Intel Xeon), summing to 9.0 min.", "r²SCAN+U+SOC single point with band energies (17 atoms, 45 k-points, bands at 14 k-points): 5.7 min on 16 vCPUs (Intel Xeon).", "Together these used 145 vCPU-hours."]}}